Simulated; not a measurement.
{"formula": "TaNb3Ga2", "space_group": "Cmmm", "property": "plasma frequency and Fermi velocity", "method": {"name": "r²SCAN", "program": "The DFT code and BoltzTraP2 26.3.1", "known_error": "In our tests on 28 metals, its plasma frequencies missed the measured ones by 13% in the median and were mostly too high, most of all in the magnets Fe and FeSn, at 1.7 and 2.6 times the measured."}, "notes": ["BoltzTraP2 interpolated the bands from 342 irreducible k-points. The sums over the Fermi surface are at 300 K, without spin–orbit coupling. The plasma frequency is Drude's, unscreened. All electrons are taken to have one mean free path λ, which isn't calculated. Correlations that make electrons heavier are left out."], "structure": {"cell": {"a": 4.262, "b": 13.089, "c": 3.637}, "sites": [["Ta", "2a", 0, 0, 0], ["Nb", "2c", 0.5, 0, 0.5], ["Nb", "4j", 0, 0.1746, 0.5], ["Ga", "4i", 0, 0.3424, 0]], "relaxed_in": "r²SCAN", "starting_structure": "a calculated one from the Alexandria database"}, "values": {"plasma_frequency_eV": 3.72, "rms_fermi_velocity_1e5_m_per_s": 4.19, "resistivity_times_mean_free_path_1e-16_ohm_m2": 15.8, "lowest_plasma_frequency_eV": 3.35, "highest_plasma_frequency_eV": 4.16, "resistivity_times_mean_free_path_along_best_axis_1e-16_ohm_m2": 13.3, "resistivity_times_mean_free_path_along_worst_axis_1e-16_ohm_m2": 18.1}, "ground_state": {"method": "r²SCAN", "program": "dft", "energy_above_hull_meV_per_atom": 95, "magnetic_order": "none"}, "notes_on_the_results": {"notes": ["The plasma frequency is 4.16 eV along a, 3.61 along c and 3.35 along b, with a root mean square of 3.72. On their own k-mesh, these sums have 0.51 states per eV and atom at the Fermi level.", "The resistivity times λ is 13.3 × 10⁻¹⁶ Ω m² along a, 16.7 along c and 18.1 along b, with a harmonic mean of 15.8."]}, "run_times": {"this_property": ["r²SCAN single point with band energies (6 atoms, 432 k-points, bands at 136 k-points): 12 s on 4 vCPUs (AMD EPYC).", "r²SCAN single point with band energies, 2 runs (6 atoms, 432 k-points): 6 s (bands at 320 k-points) and 7 s (bands at 342 k-points) on 16 vCPUs (Intel Xeon).", "BoltzTraP2, band interpolation and Boltzmann transport, 2 runs (6 atoms, 5 bands): 3 s (136 irreducible k-points) and 4 s (342 irreducible k-points) on 4 vCPUs (Intel Xeon).", "Together these used 4.7 vCPU-minutes."]}}